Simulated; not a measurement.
{"formula": "Y6RuIr5", "space_group": "Immm", "property": "electric field gradients and quadrupole couplings", "method": {"name": "r²SCAN", "program": "dft", "known_error": "These runs use's own PAW data, which differ from the ground state's."}, "notes": ["The gradients are for atoms at rest. Vzz is the tensor's principal value of largest size. A coupling is the size of eQVzz/h, for the isotope's tabulated quadrupole moment Q (Stone, IAEA, INDC(NDS)-0833, 2021). A site's number counts its element's sites in the structure's order.", "Spin–orbit coupling is left out, which can move the gradients at and beside Ir. In our tests it moved some heavy elements' by next to nothing, and Bi's in Bi₂Se₃ by over half."], "caution": "Some of these results are doubtful; see the notes after them.", "values": {"sites": {"Y1": {"Vzz_1e21_V_per_m2": null}, "Y2": {"Vzz_1e21_V_per_m2": 0.77, "asymmetry": 1.0}, "Ru": {"Vzz_1e21_V_per_m2": -0.89, "asymmetry": 0.22, "isotope": "101Ru", "quadrupole_coupling_size_MHz": 9.95, "highest_NQR_line_MHz": 2.96}, "Ir1": {"Vzz_1e21_V_per_m2": -6.82, "asymmetry": 0.0, "Vzz_axis": "along b", "isotope": "191Ir", "quadrupole_coupling_size_MHz": 134, "highest_NQR_line_MHz": 67.2}, "Ir2": {"Vzz_1e21_V_per_m2": 4.87, "asymmetry": 0.03, "Vzz_axis": "along b", "isotope": "191Ir", "quadrupole_coupling_size_MHz": 96.1, "highest_NQR_line_MHz": 48.1}, "Ir3": {"Vzz_1e21_V_per_m2": 2.87, "asymmetry": 0.01, "Vzz_axis": "along b", "isotope": "191Ir", "quadrupole_coupling_size_MHz": 56.7, "highest_NQR_line_MHz": 28.4}}}, "structure": {"cell": {"a": 4.817, "b": 6.841, "c": 14.45}, "sites": [["Y", "4g", 0, 0.2497, 0], ["Y", "8l", 0, 0.2502, 0.3337], ["Ru", "2b", 0, 0.5, 0.5], ["Ir", "2c", 0.5, 0.5, 0], ["Ir", "4i", 0, 0, 0.1656], ["Ir", "4j", 0.5, 0, 0.3326]], "relaxed_in": "r²SCAN", "starting_structure": "a guess, made by putting other elements into another crystal's structure, and relaxing or resizing it with learned potentials"}, "ground_state": {"method": "r²SCAN", "program": "dft", "energy_above_hull_meV_per_atom": 10, "magnetic_order": "none", "kind_of_order_is_decided_in_this_method": false}, "notes_on_the_results": {"notes": ["In 10²¹ V/m², Vzz comes out as +0.46 (asymmetry 0.15) at Y1. That isn't given as a value, since it changes much with the k-points.", "At Ir2, a coarser mesh of k-points changes the gradient by 6%.", "At Ir3, a coarser mesh of k-points changes the gradient by 12%.", "By Löwdin's projections in the DFT code, Ir1's d orbitals hold 8.12 electrons, and dxy + dx²−y² − (dxz + dyz)/2 − dz² is 0.00, with z along the axis of Vzz; Ir2's d orbitals hold 8.13 electrons, and dxy + dx²−y² − (dxz + dyz)/2 − dz² is −0.01, with z along the axis of Vzz; Ir3's d orbitals hold 8.14 electrons, and dxy + dx²−y² − (dxz + dyz)/2 − dz² is −0.01, with z along the axis of Vzz. These counts move charge from anions to cations, so they compare only between sites with like neighbours, and to about 0.03 electron. A positive imbalance makes Vzz more positive, but uneven p orbitals, which aren't counted, often outweigh it.", "The gradient at Ir1, Ir2 and Ir3 is less sure than the known error says.", "At Y2 and Ru, a coarser mesh of k-points may change the gradient by up to a quarter, or by 0.04 × 10²¹ V/m² where it is small.", "Where the asymmetry is near 1, Vzz's sign and axis say little."]}, "run_times": {"this_property": ["r²SCAN single point with electric field gradients (12 atoms, 960 k-points): 69 s on 4 vCPUs (Intel Xeon).", "r²SCAN single point with electric field gradients on a coarser k-mesh as a check (12 atoms, 432 k-points): 92 s on 4 vCPUs (Intel Xeon).", "r²SCAN single point (12 atoms, 432 k-points): 15 s on 16 vCPUs (AMD EPYC).", "Together these used 15 vCPU-minutes."]}}